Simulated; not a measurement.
{"formula": "Rb2OsBr4Cl2", "space_group": "C2/m", "property": "effective masses", "method": {"name": "r²SCAN+rVV10 without spin–orbit coupling or phonons, as the bare bands' conductivity masses, averaged over each edge's carriers at 300 K", "program": "The DFT code and BoltzTraP2 26.3.1"}, "notes": ["A carrier's mass is the harmonic mean over directions.", "The distance to the next band is the least at one k-point, among the states within 0.1 eV of the edge.", "Spin–orbit coupling on its heavy atoms can change the masses markedly.", "The moments are held in their order, which a real crystal may have lost at 300 K. Another order, even of nearly the same energy, can halve or double a heavy mass.", "Values are capped at 50 mₑ. A heavier mass is only rough, and the interpolation's noise can make it far too light.", "The remaining notes are on the crystal's structure and ground state.", "Without a U, the gap in r²SCAN+rVV10 of a compound with moments on an open d shell can be several times too narrow.", "The magnetic orders were compared without spin–orbit coupling, which is strong on Os, and can change which is lowest.", "r²SCAN+rVV10 can choose the wrong magnetic order, or give one to a crystal that really has none."], "caution": "Some of these results are doubtful; see the notes after them.", "values": {"electron_mass_mₑ": 13, "electron_masses_by_direction_mₑ": {"along b": 9.1, "at 14° from [10−1]": 11, "at 23° from [101]": 24}, "electron_density_of_states_mass_mₑ": 8.1, "effective_density_of_conduction_states_at_300_K_per_cm3": 5.8e+20, "distance_to_the_next_conduction_band_of_its_spin_eV": 0.0, "hole_mass_mₑ": 3.9, "hole_masses_by_direction_mₑ": {"along b": 1.4, "at 23° from [101]": 29, "at 15° from [10−1]": "over 50"}, "hole_density_of_states_mass_mₑ": 8.1, "effective_density_of_valence_states_at_300_K_per_cm3": 5.7e+20, "distance_to_the_next_valence_band_of_its_spin_eV": 0.41}, "structure": {"cell": {"a": 12.26, "b": 7.265, "c": 6.121, "beta": 101.01}, "sites": [["Rb", "4i", 0.3522, 0, 0.2248], ["Os", "2a", 0, 0, 0], ["Br", "8j", 0.1049, 0.245, 0.2455], ["Cl", "4i", 0.1356, 0, 0.7874]], "relaxed_in": "r²SCAN+rVV10", "starting_structure": "a calculated one from the Alexandria database"}, "ground_state": {"method": "r²SCAN+rVV10", "program": "dft", "energy_above_hull_meV_per_atom": 31, "magnetic_order": "antiferromagnetic"}, "notes_on_the_results": {"notes": ["Holes: 1.35 mₑ along b, 28.6 at 23° from [101] and 1400 at 15° from [10−1], with a harmonic mean of 3.87. Their density-of-states mass, with all bands and valleys, is 8.06 mₑ. At the edge's own wavevector, the next band of its spin lies 0.42 eV lower. Among the states within 0.1 eV of the edge, that vertical distance falls to about 0.41 eV.", "The gap of these bands, 0.46 eV, is well under HSE06's, 1.55, so their edges may be other states than the real ones, or have other shapes.", "The magnetic cell is twice as large as the crystal's primitive cell. That folds the bands, so the next band can be the same one, brought from another wavevector.", "The remaining notes are on the crystal's structure and ground state.", "By the formula's charges, its Os has four 5d electrons, and in an octahedron spin–orbit coupling usually leaves such an ion with no moment (J = 0). So the real crystal may well have no moments on Os, and no order of them. In our tests K₂OsBr₆ and Ba₂YIrO₆ kept their moments even with the coupling, though both are really non-magnetic (Warzanowski et al., doi:10.1103/PhysRevB.108.125120, 2023; and Hammerath et al., arXiv:1707.06027, 2017)."], "on_the_method": {"known_error": "We have no test on magnets or on bands as narrow as its electrons' and holes', whose masses depend strongly on the functional, and whose real carriers often hop as small polarons."}}, "run_times": {"this_property": ["r²SCAN+rVV10 single point with band energies, 6 runs (18 atoms, 72 k-points, spin-polarised): from 17 s (bands at 1 k-point) to 1.8 min (bands at 320 k-points) on 16 vCPUs, summing to 6.0 min.", "BoltzTraP2, band interpolation and Boltzmann transport (18 atoms, 8 bands, 499 irreducible k-points): 4 s on 4 vCPUs (Intel Xeon).", "Together these used 97 vCPU-minutes."]}}